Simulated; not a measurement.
{"formula": "NiB", "space_group": "Cmcm", "property": "relaxed structure and ground state", "method": {"name": "optB86b-vdW", "program": "VASP 6.6.1", "in_general": "The crystal is relaxed with density functional theory in VASP, a plane-wave PAW code, using optB86b-vdW, a nonlocal van der Waals functional, with spin. DFT starts from a learned potential's guess (PET-MAD or PET-OMat) where that lies near the starting structure, and from the starting structure too where the guess goes far. A few collinear magnetic orders are tried wherever a moment survives, and the relaxation keeps the starting symmetry unless such an order lowers it. All this is at 0 K, for perfectly ordered crystals, without zero-point energy, spin–orbit coupling or a Hubbard U. VASP gives the energies, forces and stresses, and our own optimiser moves the atoms and the cell, with the stress corrected for the finite cutoff."}, "values": {"volume_Å3_per_atom": 8.02, "density_g_per_cm3": 7.2, "formation_energy_eV_per_atom": -0.244, "band_gap_eV": 0.0, "magnetic_order": "none"}, "structure": {"cell": {"a": 2.938, "b": 7.34, "c": 2.976}, "sites": [["Ni", "4c", 0, 0.1474, 0.25], ["B", "4c", 0, 0.4326, 0.25]], "relaxed_in": "optB86b-vdW", "starting_structure": "a measured one from the Crystallography Open Database", "before_relaxation": {"space_group": "Cmcm", "cell": {"a": 2.925, "b": 7.396, "c": 2.966}, "sites": [["Ni", "4c", 0, 0.146, 0.25], ["B", "4c", 0, 0.44, 0.25]]}}, "measured": ["Measured at an unlisted temperature: a = 2.925 Å, b = 7.396 Å and c = 2.966 Å (Wyckoff, Crystal Structures, volume 1, 1963; COD 9008947). The relaxed volume is the same. In the measured cell, the relaxed fractional coordinates put every atom within 0.06 Å of its measured place."], "notes_on_the_results": {"notes": ["Relaxed NiB: space group Cmcm, 4 atoms in the primitive cell, 8.02 Å³ per atom, 7.20 g/cm³", "Neighbours: Ni has 7 B (1 at 2.09, 2 at 2.16 and 4 at 2.17 Å) and 6 Ni (4 at 2.58 and 2 at 2.63 Å). B has 2 B at 1.79 Å (113° apart) and 7 Ni (1 at 2.09, 2 at 2.16 and 4 at 2.17 Å).", "Formation energy: −0.244 eV per atom, from ferromagnetic fcc Ni (space group Fm-3m) and α-rhombohedral B (space group R-3m).", "Magnetism: no moments. No lower state came from starting with parallel spins.", "Band gap (optB86b-vdW): none, so it is a metal. Its electrons could fill whole bands, but these overlap the next by at least 1.94 eV. The density of states at the Fermi level, averaged over about 0.1 eV, is 0.28 per eV per atom."]}, "run_times": {"this_calculation": ["VASP, optB86b-vdW single point, 4 runs (4 atoms, light settings): from 16 s (864 k-points) to 48 s (864 k-points, spin-polarised) on 16 vCPUs, summing to 2.1 min.", "The learned potential PET-OMat, finite-difference Hessian to precondition DFT's relaxation, 2 runs (4 atoms): 7 s each on 4 vCPUs (AMD EPYC).", "VASP, optB86b-vdW relaxation, 2 runs (4 atoms): 86 s (560 k-points, 4 steps) and 2.6 min (3,600 k-points, 3 steps) on 16 vCPUs (Intel Xeon).", "VASP, optB86b-vdW single point with band energies (4 atoms, 1,440 k-points, bands at 518 k-points): 57 s on 16 vCPUs (AMD EPYC).", "Together these used 1.9 vCPU-hours."]}}